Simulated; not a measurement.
{"series": "Wet etching by peracetic acid, as an oxidant, with 3 further water molecules: A bond across the dimer of a nine-atom cage cut from Si(100) and capped with H", "what_changes": "the centre's groups", "about": "These values are gathered from the members' own records, and the series may have further members that aren't given here. A pair of members is compared in the methods that have both. The methods disagree on it if two put it in opposite orders, each by more than any stated margin, and it's otherwise too close to tell if one is within that margin. Signs are counted likewise. A percentage is null where the mean size is within the margin. Agreement between methods doesn't show that they're right.", "quantities": [{"quantity": "the free-energy barrier at 25 °C, in kJ/mol, as the largest rise from the separate reactants, their complex or an intermediate", "methods_and_checks": ["Each cluster is a free molecule, whose name gives the bond that breaks after a dash, or as atoms 1 and 2 of its SMILES, and one step's rate isn't a film's etch rate. The functionals' values are def2-TZVPD single points by PySCF 2.15.1, in SMD water unless another continuum is named, on B3LYP-D4's structures, which a learned potential proposed, and with B3LYP-D4's vibrations. Any CCSD(T) is Psi4 1.11's DLPNO, with MP2's correction to the basis limit and ωB97M-V's solvation. The separate reactants are the cluster alone, and the etchant with its waters, each at 1 mol/L but for water, which is pure. Every method's barrier is along the path whose top is the lowest found by ωB97M-V, though it may start from a minimum beside that path, and every method's highest free energy is on that same path, which needn't be the lowest by the other methods. These calculations missed their check against measurements. ωB97M-V's barriers are 13 kJ/mol (17%) off on average for molecules in water, and order 49 of 53 clearly different pairs rightly, but its differences are about as far off as the measured ones are large. Against films' etch rates it's 27 kJ/mol (30%) off for Si, Ge and their compounds, and 44 (54%) too low for metals' oxides. It orders only 24 of 35 clear pairs of films rightly, and wrongly makes nitride faster than silica in dilute HF, and Ge slower than Si in H₂O₂.", "In our oxidations by peroxides, ωB97M-V is on average 14 kJ/mol (about 12% of the barrier) above CCSD(T) at 100 highest saddles whose O–O is over 1.7 Å, by up to 49, but on average level with it at 292 shorter ones. So a barrier with a long O–O is probably too high, and its choice between two mechanisms with unlike O–O lengths is unreliable.", "The products' complex is the lowest oxidised form that was found, which may lie further steps beyond the last saddle."], "members": [{"member": "SiH–Si across the dimer of a nine-atom cage cut from Si(100) and capped with H", "note": "Oxidation in one step.", "ωB97M-V": 111.1, "PBE0-D3(BJ)": 99.8, "r²SCAN-D4": 72.2, "LC-ωPBE-D3(BJ)": 129.5, "ωB97M-V in C-PCM": 126.5}, {"member": "Si(OH)–Si across the dimer of a nine-atom cage cut from Si(100) and capped with H", "note": "Oxidation in several steps.", "ωB97M-V": 77.6, "PBE0-D3(BJ)": 71.5, "r²SCAN-D4": 62.1, "LC-ωPBE-D3(BJ)": 95.5, "ωB97M-V in C-PCM": 87.6}, {"member": "SiF–Si across the dimer of a nine-atom cage cut from Si(100) and capped with H", "note": "Oxidation in several steps.", "ωB97M-V": 69.9, "PBE0-D3(BJ)": 66.6, "r²SCAN-D4": 57.7, "LC-ωPBE-D3(BJ)": 83.9, "ωB97M-V in C-PCM": 85.4}], "agreement": {"margin": 4.0, "all methods": {"on_each_member's_sign": {"agree": 3, "disagree": 0}, "on_each_pair's_order": {"agree": 2, "disagree": 0, "too_close_to_tell": 1}}, "PBE0-D3(BJ) against ωB97M-V": {"on_each_member's_sign": {"agree": 3, "disagree": 0}, "on_each_pair's_order": {"agree": 3, "disagree": 0}, "mean_difference": -6.9, "mean_absolute_difference_as_percent_of_the_mean_size": 8.0, "mean_absolute_difference_in_changes_between_members_as_percent_of_their_mean_size": 19.4}, "r²SCAN-D4 against ωB97M-V": {"on_each_member's_sign": {"agree": 3, "disagree": 0}, "on_each_pair's_order": {"agree": 3, "disagree": 0}, "mean_difference": -22.2, "mean_absolute_difference_as_percent_of_the_mean_size": 25.8, "mean_absolute_difference_in_changes_between_members_as_percent_of_their_mean_size": 64.8}, "LC-ωPBE-D3(BJ) against ωB97M-V": {"on_each_member's_sign": {"agree": 3, "disagree": 0}, "on_each_pair's_order": {"agree": 3, "disagree": 0}, "mean_difference": 16.8, "mean_absolute_difference_as_percent_of_the_mean_size": 19.5, "mean_absolute_difference_in_changes_between_members_as_percent_of_their_mean_size": 10.7}, "ωB97M-V in C-PCM against ωB97M-V": {"on_each_member's_sign": {"agree": 3, "disagree": 0}, "on_each_pair's_order": {"agree": 2, "disagree": 0, "too_close_to_tell": 1}, "mean_difference": 13.6, "mean_absolute_difference_as_percent_of_the_mean_size": 15.8, "mean_absolute_difference_in_changes_between_members_as_percent_of_their_mean_size": 13.3}}}, {"quantity": "the path's highest free energy above the separate reactants at 25 °C, in kJ/mol", "methods_and_checks": ["Each cluster is a free molecule, whose name gives the bond that breaks after a dash, or as atoms 1 and 2 of its SMILES, and one step's rate isn't a film's etch rate. The functionals' values are def2-TZVPD single points by PySCF 2.15.1, in SMD water unless another continuum is named, on B3LYP-D4's structures, which a learned potential proposed, and with B3LYP-D4's vibrations. Any CCSD(T) is Psi4 1.11's DLPNO, with MP2's correction to the basis limit and ωB97M-V's solvation. The separate reactants are the cluster alone, and the etchant with its waters, each at 1 mol/L but for water, which is pure. Every method's barrier is along the path whose top is the lowest found by ωB97M-V, though it may start from a minimum beside that path, and every method's highest free energy is on that same path, which needn't be the lowest by the other methods. These calculations missed their check against measurements. ωB97M-V's barriers are 13 kJ/mol (17%) off on average for molecules in water, and order 49 of 53 clearly different pairs rightly, but its differences are about as far off as the measured ones are large. Against films' etch rates it's 27 kJ/mol (30%) off for Si, Ge and their compounds, and 44 (54%) too low for metals' oxides. It orders only 24 of 35 clear pairs of films rightly, and wrongly makes nitride faster than silica in dilute HF, and Ge slower than Si in H₂O₂.", "In our oxidations by peroxides, ωB97M-V is on average 14 kJ/mol (about 12% of the barrier) above CCSD(T) at 100 highest saddles whose O–O is over 1.7 Å, by up to 49, but on average level with it at 292 shorter ones. So a barrier with a long O–O is probably too high, and its choice between two mechanisms with unlike O–O lengths is unreliable.", "The products' complex is the lowest oxidised form that was found, which may lie further steps beyond the last saddle."], "members": [{"member": "SiH–Si across the dimer of a nine-atom cage cut from Si(100) and capped with H", "ωB97M-V": 111.1, "PBE0-D3(BJ)": 99.8, "r²SCAN-D4": 72.2, "LC-ωPBE-D3(BJ)": 129.5, "ωB97M-V in C-PCM": 126.5}, {"member": "Si(OH)–Si across the dimer of a nine-atom cage cut from Si(100) and capped with H", "ωB97M-V": 77.6, "PBE0-D3(BJ)": 71.5, "r²SCAN-D4": 62.1, "LC-ωPBE-D3(BJ)": 95.5, "ωB97M-V in C-PCM": 87.6}, {"member": "SiF–Si across the dimer of a nine-atom cage cut from Si(100) and capped with H", "ωB97M-V": 69.9, "PBE0-D3(BJ)": 66.6, "r²SCAN-D4": 57.7, "LC-ωPBE-D3(BJ)": 83.9, "ωB97M-V in C-PCM": 85.4}], "agreement": {"margin": 4.0, "all methods": {"on_each_member's_sign": {"agree": 3, "disagree": 0}, "on_each_pair's_order": {"agree": 2, "disagree": 0, "too_close_to_tell": 1}}, "PBE0-D3(BJ) against ωB97M-V": {"on_each_member's_sign": {"agree": 3, "disagree": 0}, "on_each_pair's_order": {"agree": 3, "disagree": 0}, "mean_difference": -6.9, "mean_absolute_difference_as_percent_of_the_mean_size": 8.0, "mean_absolute_difference_in_changes_between_members_as_percent_of_their_mean_size": 19.4}, "r²SCAN-D4 against ωB97M-V": {"on_each_member's_sign": {"agree": 3, "disagree": 0}, "on_each_pair's_order": {"agree": 3, "disagree": 0}, "mean_difference": -22.2, "mean_absolute_difference_as_percent_of_the_mean_size": 25.8, "mean_absolute_difference_in_changes_between_members_as_percent_of_their_mean_size": 64.8}, "LC-ωPBE-D3(BJ) against ωB97M-V": {"on_each_member's_sign": {"agree": 3, "disagree": 0}, "on_each_pair's_order": {"agree": 3, "disagree": 0}, "mean_difference": 16.8, "mean_absolute_difference_as_percent_of_the_mean_size": 19.5, "mean_absolute_difference_in_changes_between_members_as_percent_of_their_mean_size": 10.7}, "ωB97M-V in C-PCM against ωB97M-V": {"on_each_member's_sign": {"agree": 3, "disagree": 0}, "on_each_pair's_order": {"agree": 2, "disagree": 0, "too_close_to_tell": 1}, "mean_difference": 13.6, "mean_absolute_difference_as_percent_of_the_mean_size": 15.8, "mean_absolute_difference_in_changes_between_members_as_percent_of_their_mean_size": 13.3}}}, {"quantity": "the free energy of the whole reaction with the neutral reagent, between separate molecules with no explicit water at 25 °C, in kJ/mol", "methods_and_checks": ["Each cluster is a free molecule, whose name gives the bond that breaks after a dash, or as atoms 1 and 2 of its SMILES, and one step's rate isn't a film's etch rate. The functionals' values are def2-TZVPD single points by PySCF 2.15.1, in SMD water unless another continuum is named, on B3LYP-D4's structures, which a learned potential proposed, and with B3LYP-D4's vibrations. Any CCSD(T) is Psi4 1.11's DLPNO, with MP2's correction to the basis limit and ωB97M-V's solvation. The separate reactants are the cluster alone, and the etchant with its waters, each at 1 mol/L but for water, which is pure.", "Against eight measured equilibria, ωB97M-V's net reactions are 28 kJ/mol (109%) too favourable for the four in which HF replaces a borate's OH, and 6 (47%) off on average for the rest."], "members": [{"member": "SiH–Si across the dimer of a nine-atom cage cut from Si(100) and capped with H", "ωB97M-V": -473.5, "PBE0-D3(BJ)": -446.7, "r²SCAN-D4": -454.5, "LC-ωPBE-D3(BJ)": -466.9, "CCSD(T)": -475.7, "ωB97M-V in C-PCM": -473.4}, {"member": "Si(OH)–Si across the dimer of a nine-atom cage cut from Si(100) and capped with H", "ωB97M-V": -509.8, "PBE0-D3(BJ)": -481.5, "r²SCAN-D4": -490.1, "LC-ωPBE-D3(BJ)": -502.8, "CCSD(T)": -512.5, "ωB97M-V in C-PCM": -509.8}, {"member": "SiF–Si across the dimer of a nine-atom cage cut from Si(100) and capped with H", "ωB97M-V": -509.9, "PBE0-D3(BJ)": -482.2, "r²SCAN-D4": -490.9, "LC-ωPBE-D3(BJ)": -503.0, "CCSD(T)": -513.3, "ωB97M-V in C-PCM": -510.0}], "agreement": {"margin": 4.0, "all methods": {"on_each_member's_sign": {"agree": 3, "disagree": 0}, "on_each_pair's_order": {"agree": 2, "disagree": 0, "too_close_to_tell": 1}}, "PBE0-D3(BJ) against ωB97M-V": {"on_each_member's_sign": {"agree": 3, "disagree": 0}, "on_each_pair's_order": {"agree": 2, "disagree": 0, "too_close_to_tell": 1}, "mean_difference": 27.6, "mean_absolute_difference_as_percent_of_the_mean_size": 5.5, "mean_absolute_difference_in_changes_between_members_as_percent_of_their_mean_size": 4.1}, "r²SCAN-D4 against ωB97M-V": {"on_each_member's_sign": {"agree": 3, "disagree": 0}, "on_each_pair's_order": {"agree": 2, "disagree": 0, "too_close_to_tell": 1}, "mean_difference": 19.2, "mean_absolute_difference_as_percent_of_the_mean_size": 3.9, "mean_absolute_difference_in_changes_between_members_as_percent_of_their_mean_size": 1.9}, "LC-ωPBE-D3(BJ) against ωB97M-V": {"on_each_member's_sign": {"agree": 3, "disagree": 0}, "on_each_pair's_order": {"agree": 2, "disagree": 0, "too_close_to_tell": 1}, "mean_difference": 6.83, "mean_absolute_difference_as_percent_of_the_mean_size": 1.4, "mean_absolute_difference_in_changes_between_members_as_percent_of_their_mean_size": 1.1}, "CCSD(T) against ωB97M-V": {"on_each_member's_sign": {"agree": 3, "disagree": 0}, "on_each_pair's_order": {"agree": 2, "disagree": 0, "too_close_to_tell": 1}, "mean_difference": -2.77, "mean_absolute_difference_as_percent_of_the_mean_size": 0.6, "mean_absolute_difference_in_changes_between_members_as_percent_of_their_mean_size": 3.3}, "ωB97M-V in C-PCM against ωB97M-V": {"on_each_member's_sign": {"agree": 3, "disagree": 0}, "on_each_pair's_order": {"agree": 2, "disagree": 0, "too_close_to_tell": 1}, "mean_difference": 0.0, "mean_absolute_difference_as_percent_of_the_mean_size": 0.0, "mean_absolute_difference_in_changes_between_members_as_percent_of_their_mean_size": 0.5}}}]}